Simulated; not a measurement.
{"formula": "CeNiC2", "space_group": "Amm2", "property": "surface energy and work function", "of": {"face": "(1 0 0)", "terminations": ["half a plane of Ce, with NiC2 at 1.93 Å beneath it as cut", "half a plane of Ce, with NiC2 at 1.93 Å beneath it as cut"], "pattern": "2 of 2 that end so"}, "method": {"name": "r²SCAN on a slab", "program": "dft", "known_error": "In our r²SCAN tests on four faces of Fe and Ni, work functions were 0.25 to 1.0 eV too low, and Fe's mean surface energy matched measurement; other magnets' are untested."}, "notes": ["The slab was started in the crystal's magnetic order, and no other was tried at the face.", "Its f electrons can settle in other orbitals than the crystal's, which isn't checked directly. In our tests that moved a metal's surface energy by about 0.1 J/m², and made an oxide's far too high.", "The surface stress is rough: in our test on one face of a metal, it went from 0.8 to 1.9 N/m with the mesh and the thickness.", "The moments are sizes, for each element's outermost atoms, however deep those lie. Each is within a sphere whose radius is about 0.4 of its atom's shortest bond, so a change in that bond at the face changes the value by that alone.", "The cut leaves half of one plane on each side, and a face that ends in a whole plane can have very different values.", "The cut breaks 29.4 Ce–C (2.73 to 2.78 Å), 22.0 Ce–Ni (3.04 to 3.07 Å) and 7.3 Ce–Ce (3.77 Å) bonds per nm², for the two new faces together.", "The slab's two sides end in the same planes, but their atoms may lie differently, so its energy and stress are their means, and any pair of numbers has one for each.", "The slab is bare and stoichiometric. A learned potential (PET-OMat) chose its cut and starting positions, from which r²SCAN relaxed it. A reconstruction may have been missed, and no other thickness was tried.", "The remaining notes are on the crystal's structure and ground state.", "r²SCAN leaves the 4f electron of trivalent Ce at the Fermi level, which can make an insulator a metal. A partly filled 4f shell has several states in r²SCAN, and a calculation can end in one that is up to 0.1 eV per atom above the lowest.", "r²SCAN can give a metal moments that are too large, or that the real one lacks, and can choose the wrong order."], "caution": "Some of these results are doubtful; see the notes after them.", "structure": {"cell": {"a": 3.87, "b": 4.506, "c": 6.047}, "sites": [["Ce", "2a", 0, 0, 0], ["Ni", "2b", 0.5, 0, 0.3943], ["C", "4e", 0.5, 0.1524, 0.7036]], "relaxed_in": "r²SCAN", "starting_structure": "a calculated one from the Materials Project", "slab": {"atoms": 48, "thickness_A": 11.6, "surface_cell": {"a": 6.05, "b": 9.01, "gamma": 90.0}}}, "values": {"mean_surface_energy_J_per_m2": 1.62, "work_function_eV": [2.47, 2.61], "mean_tensile_surface_stress_averaged_over_directions_N_per_m": 0.9, "outer_atoms_move_out_from_slab_middle_A": [{"Ce": -0.23}, {"Ce": -0.23}], "moment_within_spheres_of_topmost_atoms_μB": [{"Ce": 1.0}, {"Ce": 1.0}], "their_moment_within_spheres_in_the_crystal_μB": [{"Ce": 0.76}, {"Ce": 0.76}]}, "ground_state": {"method": "r²SCAN", "program": "dft", "energy_above_hull_meV_per_atom": 0, "magnetic_order": "antiferromagnetic", "kind_of_order_is_decided_in_this_method": false}, "notes_on_the_results": {"notes": ["Those differ slightly, which adds to the error of any difference between the runs, and can by itself fail a check.", "The final run, on a finer mesh than the relaxation's, leaves forces of up to 0.14 eV/Å, so the moves are rough.", "Another cut of this face, which the learned potential puts about as low or lower, wasn't calculated to the end or failed a check.", "The remaining notes are on the crystal's structure and ground state.", "Learned potentials relaxed some other structures of this formula and put them higher, and DFT didn't calculate them, so one may still be lower.", "The magnetic order is undecided, since the states that were compared may fill their orbitals differently."]}, "run_times": {"this_property": ["The learned potential PET-OMat, first guess at the structure, which DFT may not use (8 atoms): 17 s on 4 vCPUs (Intel Xeon).", "The learned potential PET-OMat, screening and relaxations of candidate slabs, 3 runs (at most 96 atoms): from 64 s (1 face) to 4.0 min (12 faces) on 16 vCPUs, summing to 6.5 min.", "r²SCAN relaxation in a fixed cell, 2 runs (spin-polarised, cell with vacuum, 7 steps): 2.7 min (32 atoms, 35 k-points) and 20 min (48 atoms, 24 k-points) on 16 vCPUs.", "r²SCAN single point, 3 runs (spin-polarised): from 6 s (8 atoms, 1,836 k-points) to 23 s (32 atoms, 80 k-points, cell with vacuum) on one H100 GPU, summing to 35 s.", "r²SCAN single point, 5 runs (spin-polarised): from 26 s (8 atoms, 1,800 k-points) to 11 min (48 atoms, 54 k-points, cell with vacuum) on 16 vCPUs, summing to 20 min.", "r²SCAN relaxation in a fixed cell, with its SCF unconverged, 4 runs (spin-polarised, cell with vacuum): from 3.8 min (24 atoms, 49 k-points) to 21 min (48 atoms, 25 k-points) on 16 vCPUs, summing to 46 min.", "r²SCAN relaxation in a fixed cell, 4 runs (spin-polarised, cell with vacuum): from 22 min (24 atoms, 49 k-points, 7 steps) to 2.9 h (48 atoms, 24 k-points, 7 steps) on 32 vCPUs (Intel Xeon), summing to 6.2 h.", "r²SCAN single point, 2 runs (24 atoms, spin-polarised, cell with vacuum): 34 min (108 k-points) and 94 min (100 k-points) on 16 vCPUs.", "r²SCAN single point, 2 runs (48 atoms, spin-polarised, cell with vacuum): 73 min (56 k-points) and 2.3 h (60 k-points) on 32 vCPUs.", "r²SCAN single point, with its SCF unconverged, 2 runs (48 atoms, spin-polarised, cell with vacuum): 1.8 h (56 k-points) and 2.1 h (60 k-points) on 16 vCPUs (Intel Xeon).", "Together these used 433 vCPU-hours and 35 s of an H100.", "These runs were for 6 cuts of its faces together."]}}